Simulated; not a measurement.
{"formula": "CuGaS2", "space_group": "I-42d", "property": "elastic stiffness", "method": {"name": "r²SCAN, from the stresses under strains of about 1% with the atoms relaxed, at 0 K", "program": "dft", "known_error": "In our tests of r²SCAN on semiconductors and insulators without moments, the bulk modulus was typically 6% from the measured one (167 crystals), and the shear modulus 4%, mostly too high (57)."}, "notes": ["The constants are the independent ones, in Voigt's notation, with x along a and y in the plane of a and b.", "The first three moduli are a polycrystal's, as Hill's means of Reuss's and Voigt's bounds, and they give the sound speeds and the Debye temperature. The hydrostatic bulk modulus is a single crystal's, in the limit of zero pressure. The minimum conductivity is Cahill's estimate of what vibrations alone would carry in the same solid fully disordered, at high temperature, and isn't the crystal's.", "An elastically stable crystal can still have unstable vibrations.", "The remaining notes are on the crystal's structure and ground state.", "r²SCAN puts Cu's and Ag's filled d levels too high, so such a compound's gap is typically 0.6 to 1.1 eV too narrow, and can close."], "values": {"bulk_modulus_GPa": 85.8, "shear_modulus_GPa": 39.4, "young_modulus_GPa": 103, "poisson_ratio": 0.3, "elastically_stable": true, "elastic_constants_GPa": {"C11": 117, "C12": 68.5, "C13": 70.2, "C33": 120, "C44": 54.4, "C66": 54.8}, "density_g_per_cm3": 4.41, "hydrostatic_bulk_modulus_GPa": 85.8, "bulk_modulus_bounds_GPa": [85.8, 85.8], "shear_modulus_bounds_GPa": [36.4, 42.4], "universal_anisotropy_index": 0.83, "bulk_over_shear_modulus": 2.18, "young_moduli_along_x_y_z_GPa": [66.4, 66.4, 66.7], "linear_compressibilities_along_x_y_z_per_TPa": [3.99, 3.99, 3.67], "longitudinal_sound_speed_km_per_s": 5.6, "transverse_sound_speed_km_per_s": 2.99, "mean_sound_speed_km_per_s": 3.34, "debye_temperature_K": 375, "minimum_lattice_thermal_conductivity_W_per_m_K": 0.92}, "measured": ["The measured bulk modulus is 96 GPa (quoted by Romero et al., arXiv:1102.0819, 2011).", "The measured hardness is 4.31 GPa, by microhardness testing, on a polycrystal (Jahangirova et al., Azerbaijan Chemical Journal, 2019).", "Crystals usually soften as they warm, so a modulus that is measured at room temperature tends to lie below the true one at 0 K.", "A hardness depends on the load, and on the sample's defects and grain size.", "Measured: Debye temperature 356 K (limit T to 0 K).", "Measured: Debye temperature 356 K (T to 0 K limit).", "Measured: bulk modulus 97 GPa.", "Measured: bulk modulus 96 GPa.", "Measured: density 4.35 g/cm³ (chalcopyrite).", "Measured: density 4.45 g/cm³ (single crystal)."], "structure": {"cell": {"a": 5.319, "c": 10.513}, "sites": [["Cu", "4a", 0, 0, 0], ["Ga", "4b", 0, 0, 0.5], ["S", "8d", 0.2501, 0.25, 0.125]], "relaxed_in": "r²SCAN", "starting_structure": "a measured one from the Crystallography Open Database"}, "ground_state": {"method": "r²SCAN", "program": "dft", "energy_above_hull_meV_per_atom": 0, "magnetic_order": "none"}, "run_times": {"this_property": ["r²SCAN relaxation in a fixed cell for the elastic constants, 2 runs (8 atoms, 147 k-points): 13 s (5 steps) and 15 s (6 steps) on 16 vCPUs (AMD EPYC).", "r²SCAN relaxation in a fixed cell for the elastic constants, 2 runs (8 atoms, 147 k-points, 5 steps): 42 s each on 4 vCPUs (AMD EPYC).", "Together these used 13 vCPU-minutes."]}}